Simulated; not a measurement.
{"formula": "CsNaPbS2", "space_group": "C2/m", "property": "electric field gradients and quadrupole couplings", "method": {"name": "r²SCAN+rVV10", "program": "dft", "known_error": "In our tests on 74 crystals, 83 quadrupole couplings of various elements lay typically 10% from the measured ones, and within 25% four times in five, though small ones can be far off."}, "notes": ["The gradients are for atoms at rest. Vzz is the tensor's principal value of largest size. A coupling is the size of eQVzz/h, for the isotope's tabulated quadrupole moment Q (Stone, IAEA, INDC(NDS)-0833, 2021). A site's number counts its element's sites in the structure's order.", "Spin–orbit coupling is left out, which can move the gradients at and beside Pb. In our tests it moved some heavy elements' by next to nothing, and Bi's in Bi₂Se₃ by over half.", "We haven't compared a gradient at Pb with measurement, so the known error doesn't cover it.", "The remaining notes are on the crystal's structure and ground state.", "The gap in r²SCAN+rVV10 is typically 20 to 30% too narrow, by our tests.", "With spin–orbit coupling a gap in r²SCAN+rVV10 is usually too narrow, so it needn't be nearer the real one than the gap without."], "caution": "Some of these results are doubtful; see the notes after them.", "structure": {"cell": {"a": 14.846, "b": 4.681, "c": 9.624, "beta": 94.09}, "sites": [["Cs", "4i", 0.1657, 0, 0.1751], ["Na", "4i", 0.1903, 0, 0.5632], ["Pb", "4i", 0.4487, 0, 0.2863], ["S", "4i", 0.1414, 0, 0.8222], ["S", "4i", 0.3727, 0, 0.5303]], "relaxed_in": "r²SCAN+rVV10", "starting_structure": "a calculated one from the Alexandria database"}, "values": {"sites": {"Cs": {"Vzz_1e21_V_per_m2": -6.86, "asymmetry": 0.3, "isotope": "133Cs", "quadrupole_coupling_size_MHz": 0.569, "highest_NQR_line_MHz": 0.121}, "Na": {"Vzz_1e21_V_per_m2": 0.67, "asymmetry": 0.65, "Vzz_axis": "at 69° to its shortest bond (to S)", "isotope": "23Na", "quadrupole_coupling_size_MHz": 1.68, "highest_NQR_line_MHz": 0.896}, "Pb": {"Vzz_1e21_V_per_m2": -22.1, "asymmetry": 0.52}, "S1": {"Vzz_1e21_V_per_m2": -6.02, "asymmetry": 0.95, "isotope": "33S", "quadrupole_coupling_size_MHz": 10.1, "highest_NQR_line_MHz": 5.76}, "S2": {"Vzz_1e21_V_per_m2": 7.53, "asymmetry": 0.42, "isotope": "33S", "quadrupole_coupling_size_MHz": 12.6, "highest_NQR_line_MHz": 6.5}}}, "ground_state": {"method": "r²SCAN+rVV10", "program": "dft", "energy_above_hull_meV_per_atom": 46, "magnetic_order": "none"}, "notes_on_the_results": {"notes": ["Where the asymmetry is near 1, Vzz's sign and axis say little."]}, "run_times": {"this_property": ["r²SCAN+rVV10 single point with electric field gradients (10 atoms, 120 k-points): 9 s on 16 vCPUs (Intel Xeon)."]}}